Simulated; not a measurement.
{"material": "amorphous Zn₀.₆Ti₀.₄O₁.₄ on Si", "family": "amorphous insulators on silicon, germanium and other cubic channels", "design": {"channel": "Si", "host": "Zn", "guest": "Ti", "share": 0.4, "nitrogen": 0}, "what": "one cell of amorphous Zn₀.₆Ti₀.₄O₁.₄", "formula": "Ti20Zn30O70", "method": "Quenched from the melt with the learned potential PET-MAD, which also gave the vibrations, and relaxed with its cell in r²SCAN (our DFT code). The gap with vibrations is from one snapshot, so its difference from the gap at rest is noisy. A gap is at Γ. It passes over one filled level for every 20 anions, and up to as many empty ones that are spread over fewer than ten atoms. The optical permittivity is from r²SCAN in VASP.", "check_against_measurements": {"summary": "This method failed its check, against internal photoemission from one group on 12 channels and photoemission from seven groups on silicon. Between channels, a change in the insulator's conduction edge over the channel's valence edge was 0.68 eV off (root mean square), where 0.5 was allowed and predicting no change gives 0.70. A change of insulator was 0.69 eV off for electrons, against 0.64, and 0.87 for holes, against 0.92. Without silica, both were about twice as far off as predicting no change. Against internal photoemission, the conduction edges of insulators other than silica lay 0.5 eV too low on silicon, on average, and 0.5 eV too high on germanium. Barriers for holes were 0.7 eV too high on average, and Al₂O₃'s and HfO₂'s on silicon 0.9 to 2.3 eV too high. Nine of the alloy channels weren't compared, SiGe among them. The channel's gap, which the barrier for electrons subtracts, is unchecked, as are the density, the permittivity and the bonds.", "properties": {}}, "caveats": ["By our own rule, a cell is partly crystallised if its cations' strongest Bragg peak is over half a perfect crystal's. Glassy ones have 0.15 to 0.4 of it, and some lie between.", "The hybrid's gaps of these glasses can miss those of real films by about 2 eV either way. Silica's is 9.9 eV against a measured 8.9 (Afanas'ev and Stesmans, 2000)."], "quench_ps": 15.3, "partly_crystallised": false, "density_g_cm3": 4.377, "optical_permittivity_zz": 4.253, "gap_ev": {"r2scan": 3.076, "hse06": 4.329, "dielectric_dependent_pbe0": 4.929, "dielectric_dependent_pbe0_with_vibrations": 4.736}, "cations": {"Ti": {"anions_around": 5.15, "median_bond_angstrom": 1.9}, "Zn": {"anions_around": 4.067, "median_bond_angstrom": 1.986}}, "largest_force_left_ev_angstrom": 0.051, "structure_from_learned_potential": {"lattice_angstrom": [[11.553, 0.0, 0.0], [0.0, 11.553, 0.0], [0.0, 0.0, 11.553]], "sites_fractional": [["O", 0.6633, 0.6845, 0.0064], ["O", 0.7285, 0.5101, 0.6923], ["O", 0.327, 0.3486, 0.1699], ["O", 0.102, 0.3734, 0.617], ["Ti", 0.6789, 0.5233, 0.0345], ["O", 0.4817, 0.0968, 0.5669], ["Ti", 0.5197, 0.2293, 0.6524], ["O", 0.1468, 0.0075, 0.6873], ["Ti", 0.349, 0.1751, 0.4919], ["O", 0.6208, 0.2867, 0.7572], ["O", 0.2435, 0.5138, 0.745], ["O", 0.1343, 0.8846, 0.4876], ["Zn", 0.5509, 0.9885, 0.8199], ["O", 0.0242, 0.8076, 0.6729], ["Ti", 0.5918, 0.5463, 0.7499], ["O", 0.4526, 0.1219, 0.7931], ["Ti", 0.7923, 0.0473, 0.928], ["Ti", 0.4499, 0.9272, 0.5562], ["Ti", 0.1927, 0.8121, 0.6409], ["Ti", 0.4957, 0.8072, 0.3336], ["Zn", 0.5671, 0.4631, 0.4943], ["Zn", 0.0688, 0.7939, 0.072], ["Zn", 0.266, 0.9283, 0.3259], ["Zn", 0.2693, 0.6691, 0.4047], ["O", 0.6108, 0.7039, 0.7746], ["Ti", 0.2494, 0.6111, 0.8852], ["Zn", 0.3475, 0.4125, 0.3208], ["O", 0.1062, 0.2053, 0.0908], ["Ti", 0.0155, 0.7621, 0.824], ["O", 0.0011, 0.8956, 0.1876], ["O", 0.5718, 0.1198, 0.196], ["Zn", 0.9198, 0.3605, 0.2566], ["O", 0.9365, 0.6866, 0.0762], ["O", 0.4709, 0.8994, 0.9457], ["Zn", 0.5283, 0.7401, 0.9314], ["O", 0.2098, 0.0594, 0.2484], ["Zn", 0.2076, 0.064, 0.0855], ["Ti", 0.7032, 0.8188, 0.7131], ["O", 0.0506, 0.3131, 0.3539], ["O", 0.2278, 0.7537, 0.0261], ["O", 0.5677, 0.902, 0.6633], ["O", 0.3094, 0.0167, 0.4728], ["Zn", 0.4165, 0.2083, 0.1968], ["Zn", 0.966, 0.2215, 0.9963], ["O", 0.2309, 0.0254, 0.9211], ["O", 0.204, 0.6703, 0.5744], ["O", 0.8264, 0.5211, 0.9417], ["O", 0.4183, 0.8923, 0.2171], ["O", 0.7404, 0.1251, 0.4515], ["O", 0.2373, 0.2601, 0.8667], ["O", 0.3735, 0.2877, 0.625], ["Ti", 0.9707, 0.5195, 0.0041], ["Zn", 0.3993, 0.4357, 0.0457], ["O", 0.4923, 0.5216, 0.6287], ["O", 0.8461, 0.7486, 0.8172], ["O", 0.376, 0.1126, 0.0614], ["O", 0.2935, 0.5098, 0.4381], ["O", 0.844, 0.1331, 0.0843], ["O", 0.9034, 0.9006, 0.4588], ["Zn", 0.8375, 0.4919, 0.5583], ["Zn", 0.0367, 0.8168, 0.3405], ["Zn", 0.1782, 0.3422, 0.0216], ["Zn", 0.1023, 0.5416, 0.647], ["O", 0.7269, 0.55, 0.1871], ["Zn", 0.4885, 0.9906, 0.0968], ["O", 0.0279, 0.8794, 0.9212], ["Ti", 0.3511, 0.161, 0.9063], ["O", 0.5911, 0.4721, 0.8889], ["O", 0.5185, 0.4622, 0.3363], ["O", 0.7571, 0.7723, 0.578], ["O", 0.8813, 0.3178, 0.525], ["O", 0.6321, 0.718, 0.328], ["O", 0.431, 0.6674, 0.252], ["O", 0.3959, 0.6505, 0.8852], ["Zn", 0.705, 0.218, 0.1469], ["O", 0.2478, 0.4938, 0.9918], ["Ti", 0.876, 0.9913, 0.1733], ["Zn", 0.8815, 0.6185, 0.2277], ["Zn", 0.2345, 0.3403, 0.7223], ["Zn", 0.9253, 0.743, 0.5514], ["O", 0.0534, 0.6123, 0.8861], ["O", 0.3936, 0.2386, 0.3637], ["O", 0.9321, 0.1054, 0.8731], ["Ti", 0.6043, 0.2938, 0.9156], ["Zn", 0.7676, 0.7985, 0.3905], ["O", 0.9928, 0.1129, 0.5214], ["Ti", 0.0404, 0.278, 0.5076], ["O", 0.4529, 0.2946, 0.9546], ["Ti", 0.8769, 0.0473, 0.4227], ["O", 0.9473, 0.0946, 0.289], ["O", 0.7755, 0.2903, 0.287], ["O", 0.3386, 0.8765, 0.6569], ["Ti", 0.743, 0.2993, 0.4429], ["Zn", 0.8489, 0.5809, 0.7842], ["O", 0.6916, 0.3481, 0.0403], ["Ti", 0.1402, 0.0341, 0.54], ["O", 0.6598, 0.138, 0.9393], ["O", 0.0156, 0.3767, 0.9576], ["Zn", 0.8092, 0.7625, 0.9916], ["O", 0.8036, 0.9253, 0.0349], ["O", 0.9134, 0.6988, 0.3696], ["Zn", 0.3313, 0.5376, 0.597], ["O", 0.7294, 0.4638, 0.4421], ["Zn", 0.6299, 0.056, 0.3389], ["O", 0.5981, 0.2933, 0.5253], ["O", 0.5275, 0.523, 0.1019], ["O", 0.4005, 0.7885, 0.4573], ["Zn", 0.3142, 0.7423, 0.1622], ["O", 0.7709, 0.9543, 0.2841], ["Zn", 0.0971, 0.1784, 0.2604], ["Ti", 0.5702, 0.5765, 0.2492], ["O", 0.1965, 0.7643, 0.8003], ["O", 0.9453, 0.5868, 0.6354], ["O", 0.1895, 0.194, 0.5104], ["Zn", 0.2966, 0.8671, 0.9107], ["O", 0.1999, 0.7714, 0.2927], ["O", 0.7253, 0.9541, 0.8109], ["O", 0.5563, 0.9317, 0.4175], ["O", 0.9666, 0.4813, 0.1633], ["Zn", 0.0784, 0.026, 0.8414]]}, "structure_after_r2scan": {"lattice_angstrom": [[11.459, -0.001, -0.059], [-0.001, 11.602, -0.097], [-0.059, -0.097, 11.526]], "sites_fractional": [["O", 0.6654, 0.6811, 0.009], ["O", 0.7329, 0.5062, 0.6957], ["O", 0.3196, 0.3487, 0.1644], ["O", 0.1039, 0.3744, 0.6166], ["Ti", 0.6829, 0.5208, 0.0327], ["O", 0.4839, 0.0964, 0.562], ["Ti", 0.5225, 0.2296, 0.6476], ["O", 0.1459, 0.0041, 0.6864], ["Ti", 0.3464, 0.1723, 0.4901], ["O", 0.6258, 0.282, 0.7558], ["O", 0.2452, 0.5159, 0.7444], ["O", 0.1236, 0.8851, 0.4845], ["Zn", 0.5525, 0.9891, 0.8203], ["O", 0.0212, 0.8102, 0.6747], ["Ti", 0.5951, 0.5441, 0.7503], ["O", 0.4532, 0.1212, 0.7907], ["Ti", 0.7932, 0.0441, 0.9303], ["Ti", 0.4509, 0.9255, 0.554], ["Ti", 0.1906, 0.8142, 0.6425], ["Ti", 0.499, 0.8046, 0.3306], ["Zn", 0.5587, 0.4644, 0.4902], ["Zn", 0.0693, 0.7979, 0.0735], ["Zn", 0.2707, 0.9295, 0.3195], ["Zn", 0.2723, 0.67, 0.4054], ["O", 0.6081, 0.7019, 0.7775], ["Ti", 0.2486, 0.6118, 0.8867], ["Zn", 0.3431, 0.4109, 0.3188], ["O", 0.1044, 0.2032, 0.0926], ["Ti", 0.0147, 0.7628, 0.8244], ["O", 0.0003, 0.8946, 0.1923], ["O", 0.5701, 0.1226, 0.1967], ["Zn", 0.9237, 0.3651, 0.2554], ["O", 0.9397, 0.6868, 0.0769], ["O", 0.4732, 0.9001, 0.9457], ["Zn", 0.5308, 0.7409, 0.9342], ["O", 0.2124, 0.0589, 0.2439], ["Zn", 0.2074, 0.0647, 0.0811], ["Ti", 0.7019, 0.8128, 0.7139], ["O", 0.0517, 0.3112, 0.3544], ["O", 0.227, 0.7554, 0.0247], ["O", 0.5682, 0.9003, 0.663], ["O", 0.3074, 0.0134, 0.4708], ["Zn", 0.4127, 0.2088, 0.1964], ["Zn", 0.9651, 0.2223, 0.9964], ["O", 0.2318, 0.0243, 0.9177], ["O", 0.2022, 0.6731, 0.5717], ["O", 0.8309, 0.5192, 0.9443], ["O", 0.4208, 0.89, 0.2143], ["O", 0.7347, 0.1342, 0.4496], ["O", 0.2365, 0.2602, 0.8665], ["O", 0.3726, 0.285, 0.6238], ["Ti", 0.9774, 0.5203, 0.0065], ["Zn", 0.399, 0.4369, 0.0433], ["O", 0.4923, 0.5207, 0.6296], ["O", 0.8458, 0.7448, 0.8188], ["O", 0.3763, 0.1144, 0.0588], ["O", 0.2961, 0.5117, 0.4373], ["O", 0.8456, 0.1319, 0.0875], ["O", 0.881, 0.9076, 0.4769], ["Zn", 0.8336, 0.4984, 0.5554], ["Zn", 0.0439, 0.8154, 0.3392], ["Zn", 0.1817, 0.3417, 0.0331], ["Zn", 0.1037, 0.5425, 0.6433], ["O", 0.7316, 0.547, 0.1874], ["Zn", 0.4881, 0.9924, 0.0968], ["O", 0.0269, 0.8807, 0.9227], ["Ti", 0.3512, 0.161, 0.9033], ["O", 0.5922, 0.4699, 0.8881], ["O", 0.5153, 0.4573, 0.3302], ["O", 0.7527, 0.7569, 0.5813], ["O", 0.8794, 0.3247, 0.5208], ["O", 0.636, 0.7171, 0.3259], ["O", 0.4343, 0.6645, 0.2489], ["O", 0.3954, 0.6529, 0.891], ["Zn", 0.7047, 0.2175, 0.146], ["O", 0.2459, 0.4968, 0.9929], ["Ti", 0.8754, 0.9921, 0.1782], ["Zn", 0.8848, 0.6228, 0.2283], ["Zn", 0.236, 0.3423, 0.7245], ["Zn", 0.9238, 0.7452, 0.5511], ["O", 0.0528, 0.6121, 0.8833], ["O", 0.3857, 0.2395, 0.3623], ["O", 0.9312, 0.1043, 0.8739], ["Ti", 0.6054, 0.2898, 0.9138], ["Zn", 0.7653, 0.8035, 0.3937], ["O", 0.9881, 0.1166, 0.5285], ["Ti", 0.0386, 0.2788, 0.5082], ["O", 0.453, 0.2951, 0.9536], ["Ti", 0.8699, 0.0507, 0.4298], ["O", 0.9481, 0.0915, 0.2972], ["O", 0.7785, 0.2945, 0.2846], ["O", 0.3373, 0.8783, 0.6538], ["Ti", 0.7404, 0.3061, 0.4385], ["Zn", 0.8573, 0.5765, 0.7861], ["O", 0.6954, 0.3456, 0.0376], ["Ti", 0.1349, 0.0334, 0.5397], ["O", 0.6588, 0.1345, 0.9404], ["O", 0.0191, 0.3763, 0.9623], ["Zn", 0.8104, 0.7622, 0.9931], ["O", 0.803, 0.9244, 0.0376], ["O", 0.9166, 0.7067, 0.3712], ["Zn", 0.3308, 0.5417, 0.5979], ["O", 0.7226, 0.4701, 0.4394], ["Zn", 0.6258, 0.058, 0.3389], ["O", 0.5945, 0.2983, 0.5221], ["O", 0.5308, 0.5183, 0.1014], ["O", 0.4063, 0.7852, 0.457], ["Zn", 0.3163, 0.738, 0.1592], ["O", 0.7675, 0.9567, 0.2855], ["Zn", 0.0956, 0.1744, 0.2615], ["Ti", 0.5744, 0.5719, 0.2491], ["O", 0.1969, 0.7649, 0.7991], ["O", 0.9466, 0.5885, 0.6335], ["O", 0.1864, 0.1907, 0.5101], ["Zn", 0.2988, 0.867, 0.911], ["O", 0.206, 0.7713, 0.2917], ["O", 0.7272, 0.9492, 0.8136], ["O", 0.5576, 0.931, 0.4159], ["O", 0.9743, 0.4865, 0.167], ["Zn", 0.0769, 0.0255, 0.8408]]}, "run_times": ["r²SCAN and HSE06 on the channel's crystal in our DFT code (8 atoms): 26 s on 16 vCPUs (Intel Xeon).", "melt, quench and vibrations of the glass with PET-MAD, 6 runs (120 atoms): 2,623 to 2,769 s each on 4 vCPUs (AMD EPYC).", "r²SCAN relaxation of the glass in our DFT code, 6 runs (120 atoms): 228 to 1,535 s each on 16 vCPUs (AMD EPYC, Intel Xeon).", "levels of the glass in our DFT code, once with HSE06 and twice with dielectric-dependent PBE0, 6 runs (120 atoms): 412 to 1,030 s each on 16 vCPUs (AMD EPYC, Intel Xeon).", "melt and quench of the insulator on the channel with PET-MAD, 10 runs (236 atoms): 575 to 1,699 s each on 16 vCPUs (AMD EPYC, Intel Xeon).", "r²SCAN relaxation of the stack in our DFT code, 10 runs (236 atoms): 108 to 435 s each on 16 vCPUs (AMD EPYC, Intel Xeon)."]}